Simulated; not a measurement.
{"material": "amorphous SiO₂/largely crystalline HfO₂ with an oxide layer of 75% Gd and 25% Dy", "family": "dipole layers between amorphous silica and largely crystalline hafnia", "design": {"dopant": "Dy", "codopant": "Gd", "share": 75}, "added_cations_1e14_per_cm2": {"Dy": 1.81, "Gd": 5.44}, "method": "Learned potentials made this structure. NEP89 quenched the two films, and PET-MAD relaxed them, and then, with every mass set to 25 u, melted the middle of the stack at 5000 K, held it at 3200 K for 4.5 ps, cooled it to 1400 K in 9 ps and then to 100 K, and relaxed it. r²SCAN in VASP at 420 eV (PAW, Γ point, dipole correction) then relaxed it for up to 12 steps, towards 0.12 eV/Å. Atoms tagged 0 stayed where the potentials put them, and those tagged 2 moved as one body. A threshold shift is the vacuum step of a blank, which is the same stack with a layer of HfO₂, less this stack's. The learned potential is poor for open 4f shells, so it melted Y in place of Dy, and only the DFT relaxation tells the two apart. There Dy is trivalent, with its 4f electrons held in the core, so their levels are left out of the gap. The learned potential is poor for open 4f shells, so it melted Y in place of Gd, and only the DFT relaxation tells the two apart. There Gd is trivalent, with its 4f electrons held in the core, so their levels are left out of the gap. Our DFT code has no PAW file of Eu, Gd or Yb with 4f in the core, so VASP calculated these cells. The undoped ones are our DFT code's.", "check_against_measurements": "This method missed its check: for six elements, differences between mean shifts were 0.32 V off, where 0.25 was allowed and predicting no change gives 0.44. That supports a large change's direction, and not its size. The other quantities are unchecked. Measured with Dy alone, in other stacks: about −0.25 V from a 1 nm cap, of which an unknown share reached the interface (Van Elshocht et al., Journal of Vacuum Science and Technology B 27, 209, 2009). Measured with Gd alone, in other stacks: about −0.35 V from a cap of unknown dose, though +0.11 V without the gate's silicon overlayer (Caraveo-Frescas et al., Applied Physics Letters, 2012).", "limits": "There is no silicon channel, gate metal or fixed charge, and the layer was put at the interface by hand. The potentials have no explicit long-range electrostatics. PET-MAD's energies favour large dipoles more than r²SCAN's do, so it probably exaggerates differences between layers. The slab's free faces can set its gap. The melt's height is fixed by an assumed volume for each oxide, which the added thickness mostly repeats.", "note": "This is one small glass. Its step scatters from glass to glass by 0.6 to 1.2 V, depending on the layer, so only the mean of many is a prediction. A state's shares are of its weight inside VASP's PAW spheres, and another division would give other shares.", "caution": "Some of these results are doubtful; see the notes after them.", "zero_of_the_shifts": "The blank only adds HfO₂ to HfO₂, which should shift nothing, yet its vacuum step lies 0.26 ± 0.05 V from that of the stack with no layer, for an unknown cause. So the zero of these shifts is unsure by about that much, and those from the blank were mostly more negative than the measured ones.", "threshold_shift_of_all_cells_V": {"mean": -0.475, "standard_error": 0.069, "cells": 128, "mean_from_the_stack_with_no_layer": -0.21}, "r2SCAN": {"vacuum_step_hafnia_less_silica_eV": -0.998, "slab_gap_eV": 4.07, "highest_filled_state_shares": {"O": 0.93, "Si": 0.0, "Hf": 0.04, "Gd": 0.01, "Dy": 0.02}, "lowest_empty_state_shares": {"O": 0.14, "Si": 0.0, "Hf": 0.85, "Gd": 0.01, "Dy": 0.0}, "threshold_shift_V": 0.032, "largest_force_left_eV_per_angstrom": 0.109, "dopants": {"Dy": {"effective_coordination_number": 4.99, "oxygen_bond_angstrom": 2.272, "share_of_its_oxygens_on_Si": 0.56, "share_of_its_oxygens_on_Hf": 0.33}, "Gd": {"effective_coordination_number": 5.44, "oxygen_bond_angstrom": 2.287, "share_of_its_oxygens_on_Si": 0.52, "share_of_its_oxygens_on_Hf": 0.48}}, "Si_O_Si_bridges": 40, "oxygens_on_one_Si": 16, "O_O_bonds": 0}, "HSE06_on_that_structure": {"slab_gap_eV": 5.166}, "structure_from_the_learned_potentials": {"cell_angstrom": [10.5, 10.5, 29.0], "elements": "O Si Si Si O O O Si O O O O O O O Si O O Si Si O O Si O O Si O O Si O Si O Si O Si O O O Si O O O O O Si Si O O O Si O O O O Si O O Si O O O O O Si O Si O Si Si Si O O O O Hf O O O Hf Hf O Hf O Hf Hf O O Hf O O O O Hf O O O O Hf Hf O O O Hf O O Hf O O O O Hf O Hf Hf O O Hf Hf Hf O O O O O O O O O Hf O O Hf Hf Hf Hf O O O O Hf O O O O O O Gd Gd O Dy O O O O O O Gd Gd O Dy O O Gd Gd", "tags": "00010101100101010011101101110001011110000001000010010101011110101100010112121211111222221212111212222222112122211212121121221211112122121122211111111111111111111111", "positions_angstrom": [[7.743, 0.365, 5.504], [9.655, 6.299, 8.122], [7.18, 1.645, 6.379], [9.636, 5.965, 11.153], [1.966, 5.513, 5.706], [2.977, 4.082, 9.728], [10.245, 7.582, 7.337], [1.696, 9.434, 10.208], [0.067, 9.812, 10.054], [6.762, 8.245, 5.309], [7.498, 1.3, 7.957], [5.599, 0.433, 12.339], [8.402, 5.485, 7.472], [7.962, 9.569, 12.502], [0.429, 5.288, 8.044], [6.541, 9.69, 11.626], [3.124, 0.401, 6.73], [3.268, 7.054, 7.468], [6.69, 3.936, 15.31], [9.559, 2.825, 11.774], [8.933, 6.999, 12.166], [9.973, 4.476, 5.752], [3.972, 5.078, 10.583], [6.263, 4.763, 13.988], [5.882, 6.712, 7.297], [1.394, 6.154, 15.061], [7.036, 10.146, 10.113], [2.892, 10.484, 13.574], [1.796, 0.036, 7.6], [5.55, 1.588, 6.179], [4.544, 6.226, 8.055], [2.087, 8.242, 11.21], [3.195, 3.532, 8.147], [9.275, 6.518, 9.671], [8.512, 8.161, 13.23], [10.222, 2.679, 15.498], [2.395, 4.894, 15.194], [1.057, 1.199, 8.495], [6.973, 10.341, 8.506], [4.412, 6.795, 5.17], [4.245, 4.676, 7.672], [9.366, 8.758, 5.318], [4.045, 2.17, 8.255], [5.204, 4.422, 11.348], [7.913, 9.271, 5.898], [8.308, 4.665, 6.075], [7.144, 5.593, 5.271], [2.264, 9.379, 8.646], [8.125, 2.248, 12.271], [2.872, 6.86, 5.89], [5.365, 10.351, 8.148], [4.556, 6.294, 9.652], [7.734, 9.245, 7.547], [1.974, 0.478, 10.795], [6.051, 6.814, 5.685], [10.071, 2.09, 10.408], [7.751, 3.126, 6.049], [4.414, 0.586, 13.579], [9.696, 8.53, 14.253], [1.708, 6.997, 13.619], [8.228, 10.352, 15.708], [1.903, 3.441, 7.135], [8.856, 4.83, 18.584], [0.908, 4.65, 6.612], [9.275, 4.407, 11.426], [1.912, 6.835, 12.017], [0.64, 10.018, 6.629], [0.274, 8.526, 6.138], [4.538, 0.976, 7.297], [0.56, 0.915, 10.007], [1.712, 7.989, 5.5], [4.149, 2.187, 13.564], [1.643, 7.43, 16.083], [2.14, 5.815, 22.009], [9.967, 9.35, 19.703], [10.114, 2.32, 21.802], [6.055, 9.317, 18.037], [2.141, 9.316, 22.012], [4.663, 2.293, 19.764], [4.671, 5.927, 19.576], [5.907, 2.124, 18.215], [10.193, 5.827, 19.689], [8.604, 9.578, 18.194], [3.607, 9.314, 23.409], [6.271, 0.572, 22.307], [7.386, 2.323, 22.01], [4.859, 5.821, 21.825], [6.271, 7.57, 22.308], [0.487, 4.04, 20.273], [4.902, 0.568, 23.782], [0.846, 10.462, 15.699], [7.717, 4.072, 23.826], [9.711, 9.113, 16.202], [6.15, 4.027, 20.129], [0.793, 5.76, 18.025], [7.384, 9.321, 22.012], [4.61, 7.68, 14.823], [3.607, 2.314, 23.409], [8.864, 2.32, 23.39], [10.156, 7.57, 23.757], [7.716, 0.573, 23.825], [10.112, 5.819, 21.802], [3.606, 5.815, 23.407], [4.858, 9.32, 21.826], [0.868, 7.58, 20.09], [10.039, 2.276, 19.673], [2.459, 7.564, 23.826], [0.536, 9.07, 17.969], [2.459, 4.065, 23.825], [4.902, 7.566, 23.782], [1.027, 0.565, 22.29], [3.568, 6.142, 17.87], [2.066, 7.48, 18.221], [1.027, 4.065, 22.287], [3.523, 0.682, 19.396], [2.458, 0.564, 23.83], [6.989, 3.962, 18.191], [8.864, 5.819, 23.39], [10.027, 4.183, 16.754], [6.287, 5.935, 18.298], [10.157, 4.066, 23.758], [8.86, 7.493, 19.754], [10.154, 0.57, 23.758], [4.902, 4.068, 23.783], [5.977, 7.674, 20.131], [4.86, 2.322, 21.826], [5.997, 0.464, 20.194], [6.936, 2.448, 14.71], [4.543, 9.358, 19.492], [3.476, 7.667, 19.809], [2.142, 2.314, 22.011], [7.364, 7.671, 18.484], [1.026, 7.566, 22.287], [8.863, 9.319, 23.39], [7.351, 0.622, 18.69], [7.386, 5.82, 22.01], [8.118, 7.698, 16.636], [7.999, 4.276, 16.253], [7.717, 7.569, 23.824], [6.271, 4.07, 22.308], [10.112, 9.32, 21.802], [0.554, 2.657, 18.009], [0.755, 0.588, 19.959], [8.744, 0.576, 20.133], [5.71, 8.344, 11.73], [3.275, 5.951, 11.83], [6.03, 2.912, 12.615], [1.824, 0.676, 17.785], [0.092, 2.354, 12.934], [8.838, 1.468, 14.354], [10.419, 5.573, 15.352], [3.221, 9.184, 17.634], [2.77, 2.047, 16.392], [0.739, 6.008, 11.335], [5.584, 4.046, 16.502], [5.019, 10.397, 14.914], [5.404, 6.676, 13.119], [3.428, 4.092, 16.911], [3.741, 3.953, 19.206], [1.748, 1.87, 14.492], [8.389, 2.369, 18.39], [7.201, 7.614, 13.995], [2.971, 9.021, 15.251], [6.387, 8.867, 15.607]]}, "structure_after_r2SCAN": {"cell_angstrom": [10.5, 10.5, 29.0], "elements": "O Si Si Si O O O Si O O O O O O O Si O O Si Si O O Si O O Si O O Si O Si O Si O Si O O O Si O O O O O Si Si O O O Si O O O O Si O O Si O O O O O Si O Si O Si Si Si O O O O Hf O O O Hf Hf O Hf O Hf Hf O O Hf O O O O Hf O O O O Hf Hf O O O Hf O O Hf O O O O Hf O Hf Hf O O Hf Hf Hf O O O O O O O O O Hf O O Hf Hf Hf Hf O O O O Hf O O O O O O Gd Gd O Dy O O O O O O Gd Gd O Dy O O Gd Gd", "tags": "00010101100101010011101101110001011110000001000010010101011110101100010112121211111222221212111212222222112122211212121121221211112122121122211111111111111111111111", "positions_angstrom": [[7.743, 0.365, 5.504], [9.655, 6.299, 8.122], [7.18, 1.645, 6.379], [9.648, 5.964, 11.127], [1.966, 5.513, 5.706], [2.97, 4.079, 9.722], [10.245, 7.582, 7.337], [1.709, 9.455, 10.21], [0.074, 9.823, 10.072], [6.762, 8.245, 5.309], [7.498, 1.3, 7.957], [5.634, 0.398, 12.278], [8.402, 5.485, 7.472], [8.002, 9.571, 12.486], [0.429, 5.288, 8.044], [6.594, 9.676, 11.593], [3.124, 0.401, 6.73], [3.268, 7.054, 7.468], [6.796, 3.906, 15.204], [9.587, 2.826, 11.72], [8.955, 6.998, 12.134], [9.973, 4.476, 5.752], [3.97, 5.077, 10.563], [6.401, 4.727, 13.873], [5.882, 6.712, 7.297], [1.424, 6.135, 14.971], [7.084, 10.158, 10.098], [2.93, 10.468, 13.444], [1.796, 0.036, 7.6], [5.55, 1.588, 6.179], [4.544, 6.226, 8.055], [2.128, 8.255, 11.184], [3.195, 3.532, 8.147], [9.255, 6.519, 9.658], [8.545, 8.152, 13.199], [10.27, 2.651, 15.394], [2.449, 4.892, 15.06], [1.057, 1.199, 8.495], [6.973, 10.341, 8.506], [4.412, 6.795, 5.17], [4.245, 4.676, 7.672], [9.366, 8.758, 5.318], [4.045, 2.17, 8.255], [5.228, 4.452, 11.308], [7.913, 9.271, 5.898], [8.308, 4.665, 6.075], [7.144, 5.593, 5.271], [2.264, 9.379, 8.646], [8.184, 2.178, 12.199], [2.872, 6.86, 5.89], [5.365, 10.351, 8.148], [4.545, 6.306, 9.646], [7.734, 9.245, 7.547], [1.982, 0.503, 10.784], [6.051, 6.814, 5.685], [10.086, 2.131, 10.334], [7.751, 3.126, 6.049], [4.446, 0.576, 13.501], [9.744, 8.531, 14.197], [1.719, 7.029, 13.561], [8.272, 10.333, 15.667], [1.903, 3.441, 7.135], [8.931, 4.802, 18.47], [0.908, 4.65, 6.612], [9.284, 4.411, 11.41], [1.924, 6.843, 11.966], [0.64, 10.018, 6.629], [0.274, 8.526, 6.138], [4.538, 0.976, 7.297], [0.562, 0.927, 10.002], [1.712, 7.989, 5.5], [4.197, 2.176, 13.482], [1.676, 7.384, 16.015], [2.201, 5.782, 21.854], [10.043, 9.313, 19.574], [10.174, 2.287, 21.647], [6.142, 9.268, 17.94], [2.202, 9.283, 21.856], [4.765, 2.253, 19.619], [4.751, 5.9, 19.446], [6.006, 2.094, 18.074], [10.275, 5.786, 19.55], [8.68, 9.535, 18.088], [3.668, 9.281, 23.254], [6.332, 0.538, 22.152], [7.447, 2.29, 21.855], [4.919, 5.788, 21.67], [6.332, 7.536, 22.152], [0.562, 4.005, 20.131], [4.962, 0.535, 23.627], [0.866, 10.448, 15.571], [7.778, 4.038, 23.671], [9.754, 9.086, 16.141], [6.242, 3.978, 19.998], [0.878, 5.708, 17.898], [7.444, 9.288, 21.857], [4.633, 7.634, 14.721], [3.667, 2.281, 23.254], [8.924, 2.286, 23.235], [10.216, 7.537, 23.602], [7.776, 0.539, 23.67], [10.173, 5.786, 21.647], [3.666, 5.782, 23.252], [4.919, 9.287, 21.671], [0.95, 7.537, 19.95], [10.121, 2.241, 19.539], [2.519, 7.531, 23.67], [0.61, 9.024, 17.85], [2.52, 4.032, 23.67], [4.963, 7.533, 23.627], [1.088, 0.532, 22.135], [3.65, 6.118, 17.763], [2.148, 7.44, 18.118], [1.087, 4.031, 22.132], [3.63, 0.648, 19.259], [2.519, 0.531, 23.675], [7.073, 3.935, 18.071], [8.924, 5.785, 23.234], [10.097, 4.148, 16.642], [6.376, 5.899, 18.196], [10.218, 4.033, 23.603], [8.955, 7.461, 19.626], [10.215, 0.536, 23.602], [4.963, 4.035, 23.628], [6.053, 7.642, 20.001], [4.92, 2.288, 21.671], [6.085, 0.443, 20.052], [7.02, 2.406, 14.628], [4.624, 9.32, 19.373], [3.561, 7.633, 19.698], [2.202, 2.28, 21.856], [7.452, 7.623, 18.384], [1.087, 7.533, 22.132], [8.923, 9.286, 23.235], [7.445, 0.598, 18.556], [7.446, 5.787, 21.855], [8.224, 7.652, 16.553], [8.092, 4.251, 16.15], [7.777, 7.536, 23.669], [6.332, 4.037, 22.153], [10.172, 9.286, 21.647], [0.626, 2.635, 17.886], [0.827, 0.554, 19.838], [8.826, 0.542, 19.989], [5.794, 8.314, 11.657], [3.263, 5.933, 11.797], [6.087, 2.872, 12.507], [1.899, 0.632, 17.678], [0.149, 2.349, 12.842], [8.904, 1.408, 14.278], [10.458, 5.532, 15.235], [3.303, 9.125, 17.528], [2.824, 2.002, 16.244], [0.751, 6.027, 11.273], [5.682, 4.034, 16.384], [5.029, 10.39, 14.844], [5.454, 6.617, 13.019], [3.501, 4.053, 16.77], [3.851, 3.92, 19.082], [1.771, 1.814, 14.378], [8.472, 2.348, 18.278], [7.238, 7.591, 13.949], [2.98, 8.983, 15.125], [6.391, 8.842, 15.564]]}, "notes_on_the_results": {"known_limit": "Where our DFT code holds a lanthanide's 4f shell in the core, it uses pslibrary's PAW files with an added f projector. That projector was set by agreement with VASP, so a repeat in VASP isn't wholly independent. "}, "run_times": ["melt and quench of 2 cells with the learned potential PET-MAD, 64 runs (164 atoms): 1,963 to 4,196 s each on 4 vCPUs (AMD EPYC, Intel Xeon).", "r²SCAN relaxation in VASP, 128 runs (164 atoms): 984 to 3,728 s each on 16 vCPUs (AMD EPYC, Intel Xeon).", "HSE06 single point in VASP, 4 runs (164 atoms): 1,331 to 1,927 s each on 16 vCPUs (AMD EPYC, Intel Xeon)."]}